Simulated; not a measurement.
{"formula": "Bi2I4O13", "space_group": "P2_12_12_1", "property": "the gap and the moments in a hybrid functional", "method": {"name": "a hybrid functional, starting from the crystal as relaxed in r²SCAN", "program": "dft", "settings": {"hybrid": "B3LYP"}, "run_in": "B3LYP", "as_run": ["The DFT code calculated the crystal as relaxed in r²SCAN, with no atom moved, in B3LYP, which has 20% exact exchange at every range, with parameters fitted to molecules."], "in_general": "Bands and any moments are made self-consistent in the hybrid from the ground state's magnetic order, with atoms held and without spin–orbit coupling. The less a crystal screens, the more exact exchange it needs. In our tests against 125 nonmagnetic solids' measured gaps, HSE06 was mostly nearer where PBE0 gave under 5 eV, which averaged 0.5 too wide. PBE0 was nearer above. Beyond 6.5 eV both fell short. The DFT code gives the levels and the moments, and our own scripts find the band edges among them.", "caveats": ["Spin–orbit coupling, which is left out, may narrow this gap. In our tests on 266 insulators with bismuth, pooled over methods from PBE and r²SCAN to hybrids and G₀W₀, it took 0.45 eV off the gap in the median, and up to 1.7."]}, "notes": ["The DFT code calculated the crystal as relaxed in r²SCAN, with no atom moved, in B3LYP, which has 20% exact exchange at every range, with parameters fitted to molecules."], "values": {"band_gap_by_B3LYP_in_eV": 4.83}, "structure": {"cell": {"a": 5.763, "b": 12.386, "c": 16.952}, "sites": [["Bi", "4a", 0.2115, 0.1535, 0.174], ["Bi", "4a", 0.2317, 0.5127, 0.2031], ["I", "4a", 0.0607, 0.1409, 0.9694], ["I", "4a", 0.1172, 0.5485, 0.9272], ["I", "4a", 0.1839, 0.8286, 0.2368], ["I", "4a", 0.2377, 0.8334, 0.9099], ["O", "4a", 0.0257, 0.0695, 0.3968], ["O", "4a", 0.0384, 0.5076, 0.5588], ["O", "4a", 0.0408, 0.6324, 0.4263], ["O", "4a", 0.0619, 0.1673, 0.5574], ["O", "4a", 0.0787, 0.5358, 0.8203], ["O", "4a", 0.094, 0.9446, 0.5509], ["O", "4a", 0.087, 0.3307, 0.2028], ["O", "4a", 0.0902, 0.8465, 0.8145], ["O", "4a", 0.1012, 0.2897, 0.39], ["O", "4a", 0.0908, 0.9829, 0.2239], ["O", "4a", 0.1068, 0.1528, 0.8147], ["O", "4a", 0.1322, 0.6671, 0.2633], ["O", "4a", 0.1923, 0.717, 0.5606]], "relaxed_in": "r²SCAN", "starting_structure": "a measured one from the Crystallography Open Database"}, "notes_on_the_results": {"notes": ["Band gap (B3LYP): 4.83 eV, direct, at Γ. Spin–orbit coupling, which is left out, may narrow this gap. In our tests on 266 insulators with bismuth, pooled over methods from PBE and r²SCAN to hybrids and G₀W₀, it took 0.45 eV off the gap in the median, and up to 1.7. r²SCAN's own gap is 3.62 eV, and direct."]}, "run_times": {"this_calculation": ["B3LYP single point with band energies (76 atoms, 4 k-points, bands at 7 k-points): 6.8 min on 32 vCPUs (AMD EPYC)."]}}